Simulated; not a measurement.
{"material": "amorphous La₇₉Zr₂₁ oxide", "nominal_atomic_percent": {"La": 30.33, "O": 61.61, "Zr": 8.06}, "how_its_cells_were_made": "The learned potential PET-MAD-S 1.6 cooled 6 melts of about 99 atoms (starting temperature 3900 to 4400 K) at 86 to 260 K/ps, with its pressure corrected to DFT's, to 45% of their starting temperature, and then to 300 K in a few ps. VASP, in r²SCAN+rVV10 without spin, then relaxed each glass's atoms and volume at 0 K. Springs kept the hot anions from pairing. So fast a quench leaves more disorder than a real glass has, and the composition may really crystallise or unmix.", "cell": "Number 6 of 6. One cell's values scatter about the glass's.", "atoms_in_the_cell": {"La": 30, "O": 61, "Zr": 8}, "structure": {"method": "A learned potential's quench, last relaxed in r²SCAN+rVV10 by our DFT code.", "cubic_cell_side_angstrom": 11.831, "positions_angstrom": {"La": [[8.0, 10.29, 3.59], [5.35, 7.69, 3.94], [7.23, 9.95, 10.63], [5.17, 7.45, 0.53], [7.43, 4.66, 1.02], [11.64, 6.53, 8.18], [4.61, 5.95, 6.81], [5.81, 9.44, 7.14], [11.08, 7.7, 4.69], [0.64, 7.26, 0.14], [2.46, 9.58, 2.84], [8.99, 7.75, 1.18], [7.96, 1.7, 10.44], [10.6, 3.95, 10.79], [7.95, 6.31, 9.02], [10.15, 11.62, 0.76], [3.04, 8.5, 9.55], [0.78, 0.6, 8.21], [4.37, 0.36, 9.12], [1.52, 3.37, 5.51], [5.17, 0.81, 1.18], [4.6, 0.25, 4.81], [6.67, 2.48, 6.98], [10.26, 3.42, 7.12], [11.02, 4.51, 2.55], [7.94, 1.93, 3.61], [10.75, 9.61, 9.62], [11.15, 11.75, 4.66], [4.8, 3.88, 3.5], [5.18, 4.19, 9.84]], "O": [[3.02, 3.59, 10.77], [7.67, 4.17, 10.64], [6.89, 8.9, 5.06], [3.31, 11.83, 2.48], [8.49, 3.44, 5.56], [1.33, 5.17, 1.56], [6.31, 0.09, 3.16], [3.22, 4.95, 4.87], [4.64, 8.93, 2.18], [4.12, 9.88, 5.31], [2.59, 2.08, 8.12], [9.57, 0.38, 2.92], [10.72, 11.02, 7.46], [7.78, 10.19, 8.26], [3.81, 5.92, 2.35], [11.71, 1.7, 6.26], [8.25, 9.98, 1.2], [9.6, 2.12, 0.25], [4.99, 9.85, 9.62], [3.04, 2.01, 4.3], [5.17, 4.99, 0.27], [5.85, 2.34, 4.84], [9.51, 6.55, 3.37], [6.34, 5.53, 4.76], [3.06, 6.65, 11.4], [0.75, 0.18, 1.59], [8.57, 0.14, 5.52], [6.34, 0.19, 11.17], [0.78, 8.13, 9.71], [2.85, 7.78, 4.47], [0.06, 2.58, 9.34], [7.35, 7.52, 11.17], [0.42, 11.4, 10.42], [0.46, 5.32, 4.33], [6.25, 4.58, 7.8], [3.38, 5.0, 8.43], [9.12, 11.38, 10.42], [3.29, 2.93, 1.7], [0.86, 7.69, 2.65], [0.69, 4.46, 7.38], [10.27, 5.7, 0.6], [6.77, 6.84, 2.08], [10.19, 9.69, 4.13], [5.54, 0.21, 7.02], [1.34, 10.49, 4.81], [3.58, 8.04, 7.37], [6.41, 2.74, 1.85], [5.84, 2.13, 9.24], [9.86, 4.82, 8.85], [8.71, 1.68, 8.12], [8.72, 4.09, 3.02], [2.39, 10.51, 7.92], [6.19, 7.32, 7.97], [0.67, 5.22, 10.2], [10.74, 8.96, 0.09], [0.67, 8.08, 6.55], [0.43, 2.5, 3.4], [9.7, 5.93, 6.09], [2.19, 9.39, 0.29], [9.76, 7.69, 8.94], [3.34, 0.43, 11.29]], "Zr": [[2.11, 6.2, 3.46], [2.05, 1.64, 2.58], [3.07, 4.81, 0.53], [1.78, 3.8, 9.09], [1.76, 11.28, 11.82], [8.38, 5.35, 4.7], [2.31, 9.28, 6.25], [8.86, 11.6, 7.43]]}}, "density": {"method": "The volume that VASP's r²SCAN+rVV10 gave after the learned potential's quench.", "known_error": "It was 4% from the measured density (root mean square) in 45 oxide glasses and dense films.", "g_per_cm3": 5.89}, "thermal_conductivity": {"method": "Calculated by the harmonic theory of Allen and Feldman, in r²SCAN+rVV10 without spin, by our plane-wave PAW DFT code. That relaxed the cell's atoms again at its volume, to 0.003 eV/Å, and found its force constants by perturbation theory, at 500 eV and Γ. They were interpolated to 4×4×4 wavevectors, with the long-ranged forces of the Born charges. A mode's diffusivity sums its couplings to the others by the heat flux, and we gave that sum's delta function a Gaussian's standard deviation of 0.85 meV, which is four spacings of the lower half of the modes. The modes have Bose–Einstein statistics, and the structure is frozen at every temperature. Anharmonicity, the long free paths of sound waves, any electrons' heat and a film's interfaces are left out.", "known_error": "It usually reads low, and it failed its check on films. For about 55 bulk oxide glasses at room temperature, it gave a median 0.8 of the measured value, and 0.65 to 1.1 for eight in ten. About a quarter of those were measured as diffusivities, which we multiplied by our own heat capacities. For 19 oxide and nitride films the median was 0.8 too, but that range was 0.5 to 1.6, and it predicted the changes between one laboratory's films no better than assuming none. In–Zn and In–Ga–Zn oxides read 0.45 to 0.75, and no oxide of Hf or Zr could be checked. Other temperatures are nearly unchecked, and the cold values can be much lower still, as Si₃N₄'s was at 100 K.", "at_300_k_w_per_m_k": 0.737, "along_x_y_and_z_at_300_k_w_per_m_k": [0.743, 0.729, 0.738], "by_temperature_w_per_m_k": {"100 K": 0.434, "150 K": 0.562, "200 K": 0.646, "250 K": 0.7, "300 K": 0.737, "400 K": 0.779, "500 K": 0.801, "600 K": 0.814}}, "dielectric_response": {"method": "Perturbation theory in r²SCAN+rVV10 by our DFT code, on a shifted 2×2×2 mesh, with the ions' part from the harmonic modes at Γ. One soft mode can dominate that part in a cell.", "known_error": "These weren't themselves checked against measurements. In 356 oxide cells both constants were a median 2% above those of a method in VASP, whose static constant erred by about 25% against measured oxides. That one was 1.6 to 1.8 times too high for five of nine films with much La or Zr, and only 0.4 to 0.6 of the four highest measured constants, those of Nb₂O₅, SrTa₂O₆, LaLuO₃ and a bismuth borate.", "electronic_dielectric_constant": 4.2, "static_dielectric_constant": 22.5, "mean_born_charges_e": {"La": 4.08, "O": -2.61, "Zr": 4.6}}, "notes_on_the_results": {"remarks": ["1 of the 6 melts showed Bragg peaks at first, and ended amorphous only when cooled again, faster."]}, "run_times": ["r²SCAN+rVV10 relaxation, perturbation theory with a field and Allen–Feldman sums in our DFT code (99 atoms): 808 s on 16 vCPUs (AMD EPYC)."]}